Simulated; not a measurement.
{"formula": "BiAlO3", "space_group": "R3c", "property": "lattice thermal conductivity", "of": {"temperature_K": 600}, "method": {"name": "the phonons' Boltzmann equation with three-phonon, four-phonon and isotope scattering, and wave-like tunnelling between branches, on forces from r²SCAN", "program": "The DFT code, phono3py 4.13 and FourPhonon 1.3, with our own scripts for the force constants", "known_error": "In our tests near 300 K, some in PBEsol, crystals that were too anharmonic for this method or had imaginary modes came out at 0.3 to 4 times the measured value."}, "notes": ["Wavevectors q are in the reciprocal axes of the conventional cell.", "The vibrations are calculated without spin–orbit coupling, which can shift them with such heavy atoms.", "The remaining notes are on the crystal's structure and ground state.", "The measured crystal that matches it was made under high pressure, and may be only metastable at normal pressure.", "A real form can lie above another if it is made at high pressure or temperature. DFT can also misrank two forms, as r²SCAN puts rutile above anatase, and hcp Co above bcc.", "With spin–orbit coupling a gap in r²SCAN is usually too narrow, so it needn't be nearer the real one than the gap without."], "caution": "Some of these results are doubtful; see the notes after them.", "values": {"conductivity_W_per_m_K": null}, "structure": {"cell": {"a": 5.373, "c": 13.358}, "sites": [["Bi", "6a", 0, 0, 0], ["Al", "6a", 0, 0, 0.2241], ["O", "18b", 0.1352, 0.3445, 0.295]], "relaxed_in": "r²SCAN", "starting_structure": "a measured one from the Crystallography Open Database"}, "ground_state": {"method": "r²SCAN", "program": "dft", "energy_above_hull_meV_per_atom": 53, "magnetic_order": "none"}, "notes_on_the_results": {"notes": ["The conductivity isn't settled, since at 600 K the calculated widths of its phonons are on average 8.4% of their frequencies, and we trust this perturbation theory only up to 8%. The fitted force constants give no imaginary phonon.", "The solution itself came to 2.59 W/(m K), as a mean over directions. That and the figures below may be far off, and count as no values. In our tests, crystals that were too anharmonic mostly came out at 0.4 to 0.9 times their measured conductivities, but CuI at 4 times. The force constants were fitted to the forces in 142 randomly displaced supercells, with Born charges found by perturbation theory with r²SCAN.", "By direction, the solution came to 2.56 W/(m K) in the plane of a and b, and 2.63 along c.", "The heat capacity is 3.45 MJ/(m³ K). In displacements as large as classical thermal motion's, the cubic forces are 18% of the harmonic ones. The strongest bonds set that figure, which says little of a loosely held atom. Over all the modes, most of which carry little heat, the phonons' widths are on average 8.4% of their frequencies. Four-phonon collisions make 23% of the scattering of those that carry the heat.", "Half of the heat is carried by phonons below 60 cm⁻¹, and nine tenths below 410, in a spectrum that reaches 740. Half is carried by free paths of over 12 nm, in modes that hold 0.39% of the heat capacity. Half is carried by phonons that are faster than 3.0 km/s, and half by those that live longer than 4.0 ps. These medians follow whichever modes still carry the heat, so more scattering can raise them.", "By frequency, in steps of 100 cm⁻¹ from zero, the shares of the heat are 67, 9, 9, 5, 4 and 5%, with 2% above 600. By branch, counted from the lowest at each wavevector, the first 6 carry 11, 18, 31, 1, 9 and 2%, and the other 24 together 28%.", "These are the 8 modes with the largest shares of the heat on this mesh of 729 wavevectors, each with its number of equivalent wavevectors, its frequency, speed and lifetime, and their joint share: branch 3 at q = (1/9, 0, 0), ×6, 47 cm⁻¹, 5.5 km/s, 15 ps, 13.5%; branch 3 at q = (0, 0, 1/3), ×2, 49 cm⁻¹, 5.5 km/s, 24 ps, 9.0%; branch 2 at q = (1/9, 0, 0), ×6, 26 cm⁻¹, 3.1 km/s, 25 ps, 7.2%; branch 1 at q = (1/9, 0, 0), ×6, 25 cm⁻¹, 3.0 km/s, 14 ps, 4.0%; branch 3 at q = (1/9, 0, 1/3), ×6, 65 cm⁻¹, 4.7 km/s, 4.7 ps, 2.9%; branch 3 at q = (0, 1/9, 1/3), ×6, 60 cm⁻¹, 4.8 km/s, 4.3 ps, 2.8%; branch 2 at q = (0, 1/9, 1/3), ×6, 39 cm⁻¹, 3.2 km/s, 9.0 ps, 2.5%; branch 2 at q = (1/9, 0, 1/3), ×6, 40 cm⁻¹, 2.9 km/s, 9.1 ps, 2.2%. The modes nearest Γ also stand for the longer waves that the mesh misses, so their shares, and those of the lowest frequencies, depend on the mesh. The four-phonon rates are sampled at random, so the lifetime and share of a mode that is scattered mostly that way can be far off.", "It would be 24% higher without four-phonon scattering, the same with one isotope of each element, and the same by relaxation times, which treat every collision as resisting the flow. Tunnelling between modes gives 33% of it, or 0.85 W/(m K), which is left out of the shares of the heat above. Tunnelling isn't calculated again for any figure in grains, with one isotope or without four-phonon scattering. Our own correction for the longest sound waves, which phono3py's mesh samples poorly, gives 12% of the conductivity. In grains of 100 nm, whose walls scatter every phonon, it is 2.18 W/(m K), or 84% as much.", "At 600 K its phonons are strongly damped. Heat then also shifts their frequencies, which is left out, and can change the value by a third or more.", "A separate calculation of its harmonic spectrum, by frozen waves, found no imaginary mode at its own wavevectors.", "The remaining notes are on the crystal's structure and ground state.", "Another structure of this formula, one built by analogy with a form of BiGaO₃, in space group Pcca, lies 7 meV per atom below the crystal.", "Without spin–orbit coupling, a wide gap in r²SCAN of an oxide of Bi is typically within about 10% of the measured edge of absorption."]}, "run_times": {"this_property": ["Drawing of randomly displaced supercells: 2 s on 4 vCPUs (Intel Xeon).", "r²SCAN single point, 144 runs: from 7 s (30 atoms, 9 k-points) to 25 s (50 atoms, 9 k-points) on 4 vCPUs (AMD EPYC), summing to 38 min.", "r²SCAN single point, 2 runs (50 atoms, 12 k-points): 11 s each on 16 vCPUs (AMD EPYC).", "r²SCAN DFPT permittivity and Born charges with their ground state (10 atoms, 108 k-points, 108-point k-mesh for the density and further k-points of its own for the field's response): 11 s on 4 vCPUs (AMD EPYC).", "phono3py and FourPhonon, phonon Boltzmann transport with three-phonon scattering and randomly sampled four-phonon processes, after a fit of force constants to given forces (10 atoms, 729 three-phonon q-points): 2.5 min on 16 vCPUs (Intel Xeon).", "Together these used 3.3 vCPU-hours."]}}